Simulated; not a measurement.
{"series": "Monolayers of α-In₂Se₃'s type, with X–In–Se–In–X from the bottom", "what_changes": "the element X", "about": "These values are gathered from the members' own records, and the series may have further members that aren't given here. A pair of members is compared in the methods that have both. The methods disagree on it if two put it in opposite orders, each by more than any stated margin, and it's otherwise too close to tell if one is within that margin. Signs are counted likewise. A percentage is null where the mean size is within the margin. Agreement between methods doesn't show that they're right.", "quantities": [{"quantity": "the size of the polarisation, in pC/m", "methods_and_checks": ["Plane-wave PAW DFT in VASP, for free-standing layers with static nuclei, each in its method's own structure. Any values in HSE06 or the RPA are instead single points on the r²SCAN+rVV10 structures. Each layer's type of structure is assumed, and it may never have been made in that form. The cell is hexagonal, with 5 atoms. In the polar form the planes are stacked as AbBcA from the bottom, so that the lower metal is fourfold and the upper one sixfold, and reversal swaps those. The polar shift is the middle anion's height over the metals' mean. A metal counts as sixfold if its second distance to that anion is under 1.38 times its first, unless both metals' are over 1.3 times and they have slid over 0.3 of the lattice constant from the stacking AbCaB. The barrier is the top of the path over the polar form, with that form's lattice held. Polarisations, energies and gaps weren't checked against measurements. r²SCAN+rVV10's polar displacements are 21% off those measured in bulk crystals."], "members": [{"member": "In₂SeTe₂ (Te–In–Se–In–Te from the bottom)", "note": "In PBEsol and LDA its energies are single points with 18×18 k-points, which is finer than in most cases. Its own record lists a doubt.", "r²SCAN+rVV10": 9.93, "r²SCAN": 9.68, "PBEsol": 9.02, "LDA": 9.3, "HSE06": 10.14}, {"member": "In₂S₂Se (S–In–Se–In–S from the bottom)", "note": "In r²SCAN+rVV10, r²SCAN, PBEsol and LDA another form lies lower. In r²SCAN+rVV10, r²SCAN, PBEsol and LDA its path has a deeper well, and so a climb that is greater than the barrier. In PBEsol and LDA its energies are single points with 18×18 k-points, which is finer than in most cases.", "r²SCAN+rVV10": 13.01, "r²SCAN": 12.92, "PBEsol": 11.76, "LDA": 11.99, "HSE06": 13.4}], "agreement": {"margin": 0.1, "all methods": {"on_each_member's_sign": {"agree": 2, "disagree": 0}, "on_each_pair's_order": {"agree": 1, "disagree": 0}}, "r²SCAN against r²SCAN+rVV10": {"on_each_member's_sign": {"agree": 2, "disagree": 0}, "on_each_pair's_order": {"agree": 1, "disagree": 0}, "mean_difference": -0.17, "mean_absolute_difference_as_percent_of_the_mean_size": 1.5, "mean_absolute_difference_in_changes_between_members_as_percent_of_their_mean_size": 5.2}, "PBEsol against r²SCAN+rVV10": {"on_each_member's_sign": {"agree": 2, "disagree": 0}, "on_each_pair's_order": {"agree": 1, "disagree": 0}, "mean_difference": -1.08, "mean_absolute_difference_as_percent_of_the_mean_size": 9.4, "mean_absolute_difference_in_changes_between_members_as_percent_of_their_mean_size": 11.0}, "LDA against r²SCAN+rVV10": {"on_each_member's_sign": {"agree": 2, "disagree": 0}, "on_each_pair's_order": {"agree": 1, "disagree": 0}, "mean_difference": -0.825, "mean_absolute_difference_as_percent_of_the_mean_size": 7.2, "mean_absolute_difference_in_changes_between_members_as_percent_of_their_mean_size": 12.7}, "HSE06 against r²SCAN+rVV10": {"on_each_member's_sign": {"agree": 2, "disagree": 0}, "on_each_pair's_order": {"agree": 1, "disagree": 0}, "mean_difference": 0.3, "mean_absolute_difference_as_percent_of_the_mean_size": 2.6, "mean_absolute_difference_in_changes_between_members_as_percent_of_their_mean_size": 5.8}}}, {"quantity": "the barrier to uniform reversal with the lattice held, in meV per cell", "methods_and_checks": ["Plane-wave PAW DFT in VASP, for free-standing layers with static nuclei, each in its method's own structure. Any values in HSE06 or the RPA are instead single points on the r²SCAN+rVV10 structures. Each layer's type of structure is assumed, and it may never have been made in that form. The cell is hexagonal, with 5 atoms. In the polar form the planes are stacked as AbBcA from the bottom, so that the lower metal is fourfold and the upper one sixfold, and reversal swaps those. The polar shift is the middle anion's height over the metals' mean. A metal counts as sixfold if its second distance to that anion is under 1.38 times its first, unless both metals' are over 1.3 times and they have slid over 0.3 of the lattice constant from the stacking AbCaB. The barrier is the top of the path over the polar form, with that form's lattice held. Polarisations, energies and gaps weren't checked against measurements. r²SCAN+rVV10's polar displacements are 21% off those measured in bulk crystals."], "members": [{"member": "In₂SeTe₂ (Te–In–Se–In–Te from the bottom)", "note": "In PBEsol and LDA its energies are single points with 18×18 k-points, which is finer than in most cases. Its own record lists a doubt.", "r²SCAN+rVV10": 104.4, "r²SCAN": 99.8, "PBEsol": 113.84, "LDA": 100.35, "HSE06": 111.08}, {"member": "In₂S₂Se (S–In–Se–In–S from the bottom)", "note": "In r²SCAN+rVV10, r²SCAN, PBEsol and LDA another form lies lower. In r²SCAN+rVV10, r²SCAN, PBEsol and LDA its path has a deeper well, and so a climb that is greater than the barrier. In PBEsol and LDA its energies are single points with 18×18 k-points, which is finer than in most cases.", "r²SCAN+rVV10": 15.68, "r²SCAN": 27.53, "PBEsol": 17.55, "LDA": 16.99, "HSE06": 32.13}], "agreement": {"margin": 0.5, "all methods": {"on_each_member's_sign": {"agree": 2, "disagree": 0}, "on_each_pair's_order": {"agree": 1, "disagree": 0}}, "r²SCAN against r²SCAN+rVV10": {"on_each_member's_sign": {"agree": 2, "disagree": 0}, "on_each_pair's_order": {"agree": 1, "disagree": 0}, "mean_difference": 3.62, "mean_absolute_difference_as_percent_of_the_mean_size": 13.7, "mean_absolute_difference_in_changes_between_members_as_percent_of_their_mean_size": 18.5}, "PBEsol against r²SCAN+rVV10": {"on_each_member's_sign": {"agree": 2, "disagree": 0}, "on_each_pair's_order": {"agree": 1, "disagree": 0}, "mean_difference": 5.65, "mean_absolute_difference_as_percent_of_the_mean_size": 9.4, "mean_absolute_difference_in_changes_between_members_as_percent_of_their_mean_size": 8.5}, "LDA against r²SCAN+rVV10": {"on_each_member's_sign": {"agree": 2, "disagree": 0}, "on_each_pair's_order": {"agree": 1, "disagree": 0}, "mean_difference": -1.37, "mean_absolute_difference_as_percent_of_the_mean_size": 4.5, "mean_absolute_difference_in_changes_between_members_as_percent_of_their_mean_size": 6.0}, "HSE06 against r²SCAN+rVV10": {"on_each_member's_sign": {"agree": 2, "disagree": 0}, "on_each_pair's_order": {"agree": 1, "disagree": 0}, "mean_difference": 11.6, "mean_absolute_difference_as_percent_of_the_mean_size": 19.3, "mean_absolute_difference_in_changes_between_members_as_percent_of_their_mean_size": 11.0}}}, {"quantity": "the energy with sixfold metals and the middle anion centred (AbCaB) over the polar form's, on that form's lattice, in meV per cell", "methods_and_checks": ["Plane-wave PAW DFT in VASP, for free-standing layers with static nuclei, each in its method's own structure. Any values in HSE06 or the RPA are instead single points on the r²SCAN+rVV10 structures. Each layer's type of structure is assumed, and it may never have been made in that form. The cell is hexagonal, with 5 atoms. In the polar form the planes are stacked as AbBcA from the bottom, so that the lower metal is fourfold and the upper one sixfold, and reversal swaps those. The polar shift is the middle anion's height over the metals' mean. A metal counts as sixfold if its second distance to that anion is under 1.38 times its first, unless both metals' are over 1.3 times and they have slid over 0.3 of the lattice constant from the stacking AbCaB. The barrier is the top of the path over the polar form, with that form's lattice held. Polarisations, energies and gaps weren't checked against measurements. r²SCAN+rVV10's polar displacements are 21% off those measured in bulk crystals."], "members": [{"member": "In₂SeTe₂ (Te–In–Se–In–Te from the bottom)", "note": "In PBEsol and LDA its energies are single points with 18×18 k-points, which is finer than in most cases. Its own record lists a doubt.", "r²SCAN+rVV10": 341.9, "r²SCAN": 419.43, "PBEsol": 310.04, "LDA": 275.26, "HSE06": 466.27}, {"member": "In₂S₂Se (S–In–Se–In–S from the bottom)", "note": "In r²SCAN+rVV10, r²SCAN, PBEsol and LDA another form lies lower. In r²SCAN+rVV10, r²SCAN, PBEsol and LDA its path has a deeper well, and so a climb that is greater than the barrier. In PBEsol and LDA its energies are single points with 18×18 k-points, which is finer than in most cases.", "r²SCAN+rVV10": -42.03, "r²SCAN": 15.06, "PBEsol": -59.07, "LDA": -82.17, "HSE06": 60.21}], "agreement": {"margin": 0.5, "all methods": {"on_each_member's_sign": {"agree": 1, "disagree": 1}, "on_each_pair's_order": {"agree": 1, "disagree": 0}}, "r²SCAN against r²SCAN+rVV10": {"on_each_member's_sign": {"agree": 1, "disagree": 1}, "on_each_pair's_order": {"agree": 1, "disagree": 0}, "mean_difference": 67.3, "mean_absolute_difference_as_percent_of_the_mean_size": 35.1, "mean_absolute_difference_in_changes_between_members_as_percent_of_their_mean_size": 5.3}, "PBEsol against r²SCAN+rVV10": {"on_each_member's_sign": {"agree": 2, "disagree": 0}, "on_each_pair's_order": {"agree": 1, "disagree": 0}, "mean_difference": -24.4, "mean_absolute_difference_as_percent_of_the_mean_size": 12.7, "mean_absolute_difference_in_changes_between_members_as_percent_of_their_mean_size": 3.9}, "LDA against r²SCAN+rVV10": {"on_each_member's_sign": {"agree": 2, "disagree": 0}, "on_each_pair's_order": {"agree": 1, "disagree": 0}, "mean_difference": -53.4, "mean_absolute_difference_as_percent_of_the_mean_size": 27.8, "mean_absolute_difference_in_changes_between_members_as_percent_of_their_mean_size": 6.9}, "HSE06 against r²SCAN+rVV10": {"on_each_member's_sign": {"agree": 1, "disagree": 1}, "on_each_pair's_order": {"agree": 1, "disagree": 0}, "mean_difference": 113.0, "mean_absolute_difference_as_percent_of_the_mean_size": 59.0, "mean_absolute_difference_in_changes_between_members_as_percent_of_their_mean_size": 5.8}}}, {"quantity": "the polar shift, in Å", "methods_and_checks": ["Plane-wave PAW DFT in VASP, for free-standing layers with static nuclei, each in its method's own structure. Any values in HSE06 or the RPA are instead single points on the r²SCAN+rVV10 structures. Each layer's type of structure is assumed, and it may never have been made in that form. The cell is hexagonal, with 5 atoms. In the polar form the planes are stacked as AbBcA from the bottom, so that the lower metal is fourfold and the upper one sixfold, and reversal swaps those. The polar shift is the middle anion's height over the metals' mean. A metal counts as sixfold if its second distance to that anion is under 1.38 times its first, unless both metals' are over 1.3 times and they have slid over 0.3 of the lattice constant from the stacking AbCaB. The barrier is the top of the path over the polar form, with that form's lattice held. Polarisations, energies and gaps weren't checked against measurements. r²SCAN+rVV10's polar displacements are 21% off those measured in bulk crystals."], "members": [{"member": "In₂SeTe₂ (Te–In–Se–In–Te from the bottom)", "note": "In PBEsol and LDA its energies are single points with 18×18 k-points, which is finer than in most cases. Its own record lists a doubt.", "r²SCAN+rVV10": 0.452, "r²SCAN": 0.453, "PBEsol": 0.472, "LDA": 0.471}, {"member": "In₂S₂Se (S–In–Se–In–S from the bottom)", "note": "In r²SCAN+rVV10, r²SCAN, PBEsol and LDA another form lies lower. In r²SCAN+rVV10, r²SCAN, PBEsol and LDA its path has a deeper well, and so a climb that is greater than the barrier. In PBEsol and LDA its energies are single points with 18×18 k-points, which is finer than in most cases.", "r²SCAN+rVV10": 0.386, "r²SCAN": 0.389, "PBEsol": 0.401, "LDA": 0.399}], "agreement": {"margin": 0.01, "all methods": {"on_each_member's_sign": {"agree": 2, "disagree": 0}, "on_each_pair's_order": {"agree": 1, "disagree": 0}}, "r²SCAN against r²SCAN+rVV10": {"on_each_member's_sign": {"agree": 2, "disagree": 0}, "on_each_pair's_order": {"agree": 1, "disagree": 0}, "mean_difference": 0.002, "mean_absolute_difference_as_percent_of_the_mean_size": 0.5, "mean_absolute_difference_in_changes_between_members_as_percent_of_their_mean_size": 3.0}, "PBEsol against r²SCAN+rVV10": {"on_each_member's_sign": {"agree": 2, "disagree": 0}, "on_each_pair's_order": {"agree": 1, "disagree": 0}, "mean_difference": 0.0175, "mean_absolute_difference_as_percent_of_the_mean_size": 4.2, "mean_absolute_difference_in_changes_between_members_as_percent_of_their_mean_size": 7.6}, "LDA against r²SCAN+rVV10": {"on_each_member's_sign": {"agree": 2, "disagree": 0}, "on_each_pair's_order": {"agree": 1, "disagree": 0}, "mean_difference": 0.016, "mean_absolute_difference_as_percent_of_the_mean_size": 3.8, "mean_absolute_difference_in_changes_between_members_as_percent_of_their_mean_size": 9.1}}}, {"quantity": "the gap, in eV", "methods_and_checks": ["Plane-wave PAW DFT in VASP, for free-standing layers with static nuclei, each in its method's own structure. Any values in HSE06 or the RPA are instead single points on the r²SCAN+rVV10 structures. Each layer's type of structure is assumed, and it may never have been made in that form. The cell is hexagonal, with 5 atoms. In the polar form the planes are stacked as AbBcA from the bottom, so that the lower metal is fourfold and the upper one sixfold, and reversal swaps those. The polar shift is the middle anion's height over the metals' mean. A metal counts as sixfold if its second distance to that anion is under 1.38 times its first, unless both metals' are over 1.3 times and they have slid over 0.3 of the lattice constant from the stacking AbCaB. The barrier is the top of the path over the polar form, with that form's lattice held. Polarisations, energies and gaps weren't checked against measurements. r²SCAN+rVV10's polar displacements are 21% off those measured in bulk crystals."], "members": [{"member": "In₂SeTe₂ (Te–In–Se–In–Te from the bottom)", "note": "In PBEsol and LDA its energies are single points with 18×18 k-points, which is finer than in most cases. Its own record lists a doubt.", "r²SCAN+rVV10": 1.237, "r²SCAN": 1.266, "PBEsol": 0.891, "PBEsol with spin–orbit coupling": 0.653, "LDA": 0.854, "HSE06": 1.515}, {"member": "In₂S₂Se (S–In–Se–In–S from the bottom)", "note": "In r²SCAN+rVV10, r²SCAN, PBEsol and LDA another form lies lower. In r²SCAN+rVV10, r²SCAN, PBEsol and LDA its path has a deeper well, and so a climb that is greater than the barrier. In PBEsol and LDA its energies are single points with 18×18 k-points, which is finer than in most cases.", "r²SCAN+rVV10": 1.165, "r²SCAN": 1.149, "PBEsol": 0.748, "PBEsol with spin–orbit coupling": 0.649, "LDA": 0.715, "HSE06": 1.581}], "agreement": {"margin": 0.02, "all methods": {"on_each_member's_sign": {"agree": 2, "disagree": 0}, "on_each_pair's_order": {"agree": 0, "disagree": 1}}, "r²SCAN against r²SCAN+rVV10": {"on_each_member's_sign": {"agree": 2, "disagree": 0}, "on_each_pair's_order": {"agree": 1, "disagree": 0}, "mean_difference": 0.0065, "mean_absolute_difference_as_percent_of_the_mean_size": 1.9, "mean_absolute_difference_in_changes_between_members_as_percent_of_their_mean_size": 62.5}, "PBEsol against r²SCAN+rVV10": {"on_each_member's_sign": {"agree": 2, "disagree": 0}, "on_each_pair's_order": {"agree": 1, "disagree": 0}, "mean_difference": -0.382, "mean_absolute_difference_as_percent_of_the_mean_size": 31.8, "mean_absolute_difference_in_changes_between_members_as_percent_of_their_mean_size": 98.6}, "PBEsol with spin–orbit coupling against r²SCAN+rVV10": {"on_each_member's_sign": {"agree": 2, "disagree": 0}, "on_each_pair's_order": {"agree": 0, "disagree": 0, "too_close_to_tell": 1}, "mean_difference": -0.55, "mean_absolute_difference_as_percent_of_the_mean_size": 45.8, "mean_absolute_difference_in_changes_between_members_as_percent_of_their_mean_size": 94.4}, "LDA against r²SCAN+rVV10": {"on_each_member's_sign": {"agree": 2, "disagree": 0}, "on_each_pair's_order": {"agree": 1, "disagree": 0}, "mean_difference": -0.417, "mean_absolute_difference_as_percent_of_the_mean_size": 34.7, "mean_absolute_difference_in_changes_between_members_as_percent_of_their_mean_size": 93.1}, "HSE06 against r²SCAN+rVV10": {"on_each_member's_sign": {"agree": 2, "disagree": 0}, "on_each_pair's_order": {"agree": 0, "disagree": 1}, "mean_difference": 0.347, "mean_absolute_difference_as_percent_of_the_mean_size": 28.9, "mean_absolute_difference_in_changes_between_members_as_percent_of_their_mean_size": 191.7}}}]}